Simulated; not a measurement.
{"formula": "HfMoCr", "space_group": "Imma", "property": "magnetic ordering temperature, exchange couplings and magnons", "method": {"name": "r²SCAN linear response, with a classical Monte Carlo", "program": "The DFT code and UppASD 6.0.2"}, "notes": ["The spins are turned slightly, with all the electrons free to relax, and the energy is mapped on E = −Σ J e·e over pairs of unit vectors, so a positive J favours parallel spins.", "The Curie–Weiss temperature is much rougher than an ordering temperature, and can have the wrong sign where couplings compete.", "A coupling's neighbours are the number of such pairs that an atom of its first site has, on average.", "The values leave out spin–orbit coupling.", "The remaining notes are on the crystal's structure and ground state.", "r²SCAN puts the magnetic metals Cr, Fe and Co too low in energy beside many of their compounds, so one that has been made can seem unstable, most of all where that element is among its competing phases.", "r²SCAN can give a metal moments that are too large, or that the real one lacks, and can choose the wrong order."], "caution": "Some of these results are doubtful; see the notes after them.", "structure": {"cell": {"a": 5.165, "b": 5.176, "c": 7.488}, "sites": [["Hf", "4e", 0, 0.25, 0.6247], ["Mo", "4a", 0, 0, 0], ["Cr", "4c", 0.25, 0.25, 0.25]], "relaxed_in": "r²SCAN", "starting_structure": "a calculated one from the Alexandria database"}, "values": {"neel_temperature_K": 494, "mean_field_temperature_K": 828, "curie_weiss_temperature_K": -760, "model_keeps_the_order": true, "magnon_bandwidth_meV": 233, "fastest_magnon_speed_km_per_s": 90, "slowest_magnon_speed_km_per_s": 74, "mean_spins_by_hirshfeld_partitioning_μB": {"Cr": 1.9}, "chief_couplings": [{"pair": "Cr–Cr", "distance_Å": 2.58, "neighbours": 2, "spins": "opposed", "J_meV": -85.9}, {"pair": "Cr–Cr", "distance_Å": 4.55, "neighbours": 4, "spins": "parallel", "J_meV": -2.3}, {"pair": "Cr–Cr", "distance_Å": 5.17, "neighbours": 2, "spins": "parallel", "J_meV": 8.1}, {"pair": "Cr–Cr", "distance_Å": 5.17, "neighbours": 2, "spins": "parallel", "J_meV": -6.4}, {"pair": "Cr–Cr", "distance_Å": 5.23, "neighbours": 4, "spins": "opposed", "J_meV": -15.4}, {"pair": "Cr–Cr", "distance_Å": 5.23, "neighbours": 4, "spins": "opposed", "J_meV": 7.0}, {"pair": "Cr–Cr", "distance_Å": 5.78, "neighbours": 4, "spins": "opposed", "J_meV": 1.4}, {"pair": "Cr–Cr", "distance_Å": 7.31, "neighbours": 4, "spins": "parallel", "J_meV": 2.4}]}, "ground_state": {"method": "r²SCAN", "program": "dft", "energy_above_hull_meV_per_atom": 53, "magnetic_order": "antiferromagnetic"}, "notes_on_the_results": {"notes": ["The state that began with all its spins parallel has lost its moments, and lies 49 meV per spin above this order in r²SCAN, which is far less than parallel spins do in the model. So its spins don't follow the model, and none of these values can be relied on.", "In this calculation it is a metal. The spins of Cr are given the atoms' own moments, by Hirshfeld's partitioning, since the DFT code's figure for the moment that turns with each is much smaller, or of the other sign. The magnons depend on that choice, and are rough.", "All of one atom's couplings add up to: Cr +214 meV. In such a sum each counts as positive where it favours this order. The model fades them out between 12 and 24 Å, and each sum is of the faded ones, though the chief couplings are given whole. In the model, parallel spins lie 205 meV per spin above this order, with the structure held.", "In the model this order is stable against every small turn, so no spiral, canting or other order lies lower.", "The magnons are from linear spin-wave theory without anisotropy. The higher magnons would be broadened by the electrons' spin flips.", "The response is on a k-mesh of 500 points, with a smearing of 0.1 eV.", "A metal's distant couplings converge slowly. In our test on 142 metals of up to 16 atoms, by the force theorem, a k-mesh 1.5 times as fine, with the couplings faded out by 36 Å, changed the mean-field temperature by a median 1%. It changed those stiffnesses and magnon speeds that we would give as values by a median 3%, and one in ten by over 14%, and it reversed the order's stability against small turns in 9 of the metals."]}, "run_times": {"this_property": ["r²SCAN single point (12 atoms, 72 k-points, spin-polarised, light settings): 17 s on 4 vCPUs (AMD EPYC).", "r²SCAN single point with exchange couplings (12 atoms, 500 k-points, spin-polarised): 16 min on 16 vCPUs (Intel Xeon).", "UppASD, classical Heisenberg Monte Carlo temperature scan with the model's ground state and spin waves (4 spins and 2,320 couplings per cell, supercells of some thousands of spins): 5.1 min on 4 vCPUs (AMD EPYC).", "Together these used 4.7 vCPU-hours."]}}